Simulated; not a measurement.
{"material": "Ta(110) on B-ended HfB₂(0001) (aluminium diboride structure)", "family": "metal films on ceramics with which they would react", "design": {"metal": "Ta(110)", "substrate": "HfB2(0001):B"}, "interface": "Ta(110) on B-ended HfB₂(0001) (aluminium diboride structure)", "metal_structure": "bcc", "model": "A clean film on a clean face, at 0 K. It is strained to a common cell with at least six of its atoms to a layer, and never to a smaller one or a multiple of that, even where the two lattices match, so it usually meets the face at many different sites. The work of adhesion is the work to part them, or twice the metal's surface energy if that is less. The contact angle follows from it by the Young–Dupré equation.", "method": "r²SCAN+rVV10 with PAW at 450 eV, in the DFT code. The learned potential PET-MAD searched for the face's reconstruction and the film's placing, and DFT relaxed the lowest that it found, with the ceramic's lower half held and the film's outer layers rigid. There is no dipole correction. Each material's crystal and surface energy, and an insulator's band edges, were calculated once beforehand, and aren't among this design's timed runs.", "check_against_measurements": {"summary": "This method failed its check. On 45 pairs that would react, changes in the work of adhesion were 1.3 J/m² from those of liquid drops, mostly read at second hand, where 0.45 was allowed and predicting none gives 0.94. Under half of the large changes had the right sign. The drops' works were divided by 0.78, for temperature. A real drop lies on the products of its reaction, while this film lies on the unreacted crystal. The angle was not scored, and the height and any barrier are unchecked.", "properties": {}}, "work_of_adhesion_J_per_m2": 5.72, "work_to_part_J_per_m2": 7.35, "work_to_part_before_sides_relax_J_per_m2": 8.22, "work_to_part_by_PET_MAD_J_per_m2": 6.56, "contact_angle_degrees": 0, "metal_surface_energy_J_per_m2": 2.86, "ceramic_surface_energy_mean_of_both_faces_J_per_m2": 4.41, "first_layer_above_highest_ceramic_atom_angstrom": 1.71, "first_layer_to_nearest_ceramic_atom": {"Ta–Hf": {"least_angstrom": 3.37, "mean_angstrom": 3.58}, "Ta–B": {"least_angstrom": 2.31, "mean_angstrom": 2.35}}, "in_the_top_angstrom_of_a_cell_of_the_bare_face": "2 B", "area_angstrom2": 76.5, "film_principal_strains": [0.0082, -0.0122], "angle_as_laid_between_film_shortest_in_plane_bond_and_face_shortest_repeat_degrees": 0.0, "k_mesh": [5, 2, 1], "structure_relaxed_by_PET_MAD": {"cell_angstrom": [[0.0, 5.425, 0.0], [-14.096, 2.713, 0.0], [0.0, 0.0, 28.538]], "elements": ["Hf", "Hf", "Hf", "Hf", "Hf", "Hf", "Hf", "Hf", "Hf", "B", "B", "B", "B", "B", "B", "B", "B", "B", "B", "B", "B", "B", "B", "B", "B", "B", "B", "Hf", "Hf", "Hf", "Hf", "Hf", "Hf", "Hf", "Hf", "Hf", "B", "B", "B", "B", "B", "B", "B", "B", "B", "B", "B", "B", "B", "B", "B", "B", "B", "B", "Hf", "Hf", "Hf", "Hf", "Hf", "Hf", "Hf", "Hf", "Hf", "B", "B", "B", "B", "B", "B", "B", "B", "B", "B", "B", "B", "B", "B", "B", "B", "B", "B", "Ta", "Ta", "Ta", "Ta", "Ta", "Ta", "Ta", "Ta", "Ta", "Ta", "Ta", "Ta", "Ta", "Ta", "Ta", "Ta", "Ta", "Ta", "Ta", "Ta", "Ta", "Ta", "Ta", "Ta", "Ta", "Ta", "Ta", "Ta", "Ta", "Ta", "Ta", "Ta", "Ta", "Ta", "Ta", "Ta", "Ta", "Ta", "Ta", "Ta"], "positions_angstrom": [[-10.963, 2.713, 5.5], [-12.529, 5.426, 5.5], [-7.831, 2.713, 5.5], [-9.397, 5.426, 5.5], [-4.698, 2.713, 5.5], [-6.264, 5.426, 5.5], [-14.095, 2.713, 5.5], [-1.566, 2.713, 5.5], [-3.132, 5.426, 5.5], [-10.962, 4.521, 7.176], [-12.529, 7.234, 7.176], [-7.83, 4.521, 7.176], [-9.396, 1.808, 7.176], [-4.698, 4.521, 7.176], [-6.264, 1.808, 7.176], [-14.095, 4.521, 7.176], [-1.566, 4.521, 7.176], [-3.132, 1.808, 7.176], [-9.398, 3.617, 7.176], [-10.964, 6.33, 7.176], [-6.265, 3.617, 7.176], [-7.831, 6.33, 7.176], [-3.133, 3.617, 7.176], [-4.699, 0.905, 7.176], [-12.53, 3.617, 7.176], [-0.0, 3.617, 7.176], [-1.567, 0.905, 7.176], [-10.963, 2.713, 8.914], [-12.529, 5.425, 8.914], [-7.831, 2.713, 8.914], [-9.397, 5.425, 8.914], [-4.698, 2.713, 8.914], [-6.265, 5.425, 8.914], [0.0, 0.0, 8.914], [-1.566, 2.713, 8.914], [-3.132, 5.425, 8.914], [-10.963, 4.51, 10.664], [-12.532, 7.243, 10.667], [-7.828, 4.497, 10.658], [-9.394, 1.786, 10.663], [-4.696, 4.52, 10.65], [-6.262, 1.793, 10.653], [-0.002, 1.831, 10.665], [-1.566, 4.545, 10.655], [-3.13, 1.822, 10.652], [-9.392, 3.595, 10.666], [-10.957, 6.321, 10.668], [-6.264, 3.602, 10.652], [-7.828, 6.304, 10.656], [-3.132, 3.631, 10.653], [-4.698, 0.904, 10.65], [-12.527, 3.629, 10.664], [-0.0, 3.639, 10.662], [-1.567, 0.928, 10.657], [-10.961, 2.683, 12.4], [-12.528, 5.463, 12.399], [-7.822, 2.642, 12.403], [-9.391, 5.358, 12.413], [-4.697, 2.714, 12.389], [-6.256, 5.387, 12.393], [-0.002, 0.071, 12.41], [-1.572, 2.786, 12.401], [-3.138, 5.466, 12.392], [-10.944, 4.465, 14.092], [-12.525, 7.331, 14.226], [-7.786, 4.396, 14.109], [-9.351, 7.089, 14.15], [-4.695, 4.521, 14.117], [-6.238, 1.744, 14.115], [-14.069, 4.688, 14.191], [-1.596, 4.646, 14.12], [-3.148, 1.872, 14.113], [-9.416, 3.458, 14.194], [-10.962, 6.242, 14.228], [-6.245, 3.559, 14.112], [-7.797, 6.211, 14.121], [-3.156, 3.687, 14.115], [-4.699, 0.91, 14.116], [-12.545, 3.683, 14.089], [-0.042, 3.769, 14.149], [-1.608, 1.034, 14.108], [-17.268, 8.218, 15.748], [-15.77, 5.604, 15.769], [-14.336, 8.514, 15.864], [-20.313, 8.065, 15.748], [-18.791, 10.855, 15.746], [-24.533, 10.042, 16.202], [-23.24, 7.763, 15.873], [-21.808, 10.678, 15.771], [-27.13, 8.952, 16.193], [-25.836, 12.205, 16.2], [-16.694, 9.794, 18.246], [-15.289, 7.314, 18.293], [-13.912, 4.88, 18.38], [-19.483, 9.397, 18.232], [-18.088, 6.879, 18.232], [-23.658, 11.399, 18.385], [-22.281, 8.965, 18.296], [-20.876, 6.484, 18.248], [-26.558, 10.668, 18.441], [-25.109, 8.319, 18.442], [-17.376, 8.408, 20.708], [-15.967, 5.967, 20.708], [-14.557, 8.951, 20.708], [-20.195, 7.866, 20.708], [-18.786, 10.85, 20.708], [-24.424, 9.765, 20.708], [-23.014, 7.323, 20.708], [-21.605, 10.307, 20.708], [-27.243, 9.222, 20.708], [-25.834, 12.206, 20.708], [-16.672, 9.9, 23.038], [-15.262, 7.459, 23.038], [-13.852, 5.018, 23.038], [-19.491, 9.358, 23.038], [-18.081, 6.916, 23.038], [-23.719, 11.257, 23.038], [-22.31, 8.815, 23.038], [-20.9, 6.374, 23.038], [-26.538, 10.714, 23.038], [-25.129, 8.273, 23.038]]}, "structure_relaxed_by_DFT": {"cell_angstrom": [[0.0, 5.425, 0.0], [-14.096, 2.713, 0.0], [0.0, 0.0, 28.538]], "elements": ["Hf", "Hf", "Hf", "Hf", "Hf", "Hf", "Hf", "Hf", "Hf", "B", "B", "B", "B", "B", "B", "B", "B", "B", "B", "B", "B", "B", "B", "B", "B", "B", "B", "Hf", "Hf", "Hf", "Hf", "Hf", "Hf", "Hf", "Hf", "Hf", "B", "B", "B", "B", "B", "B", "B", "B", "B", "B", "B", "B", "B", "B", "B", "B", "B", "B", "Hf", "Hf", "Hf", "Hf", "Hf", "Hf", "Hf", "Hf", "Hf", "B", "B", "B", "B", "B", "B", "B", "B", "B", "B", "B", "B", "B", "B", "B", "B", "B", "B", "Ta", "Ta", "Ta", "Ta", "Ta", "Ta", "Ta", "Ta", "Ta", "Ta", "Ta", "Ta", "Ta", "Ta", "Ta", "Ta", "Ta", "Ta", "Ta", "Ta", "Ta", "Ta", "Ta", "Ta", "Ta", "Ta", "Ta", "Ta", "Ta", "Ta", "Ta", "Ta", "Ta", "Ta", "Ta", "Ta", "Ta", "Ta", "Ta", "Ta"], "positions_angstrom": [[-10.963, 2.713, 5.5], [-12.529, 5.426, 5.5], [-7.831, 2.713, 5.5], [-9.397, 5.426, 5.5], [-4.698, 2.713, 5.5], [-6.264, 5.426, 5.5], [-14.095, 2.713, 5.5], [-1.566, 2.713, 5.5], [-3.132, 5.426, 5.5], [-10.962, 4.521, 7.176], [-12.529, 7.234, 7.176], [-7.83, 4.521, 7.176], [-9.396, 1.808, 7.176], [-4.698, 4.521, 7.176], [-6.264, 1.808, 7.176], [-14.095, 4.521, 7.176], [-1.566, 4.521, 7.176], [-3.132, 1.808, 7.176], [-9.398, 3.617, 7.176], [-10.964, 6.33, 7.176], [-6.265, 3.617, 7.176], [-7.831, 6.33, 7.176], [-3.133, 3.617, 7.176], [-4.699, 0.905, 7.176], [-12.53, 3.617, 7.176], [-0.0, 3.617, 7.176], [-1.567, 0.905, 7.176], [-10.963, 2.713, 8.914], [-12.529, 5.425, 8.914], [-7.831, 2.713, 8.914], [-9.397, 5.425, 8.914], [-4.698, 2.713, 8.914], [-6.265, 5.425, 8.914], [0.0, 0.0, 8.914], [-1.566, 2.713, 8.914], [-3.132, 5.425, 8.914], [-10.964, 4.513, 10.659], [-12.532, 7.244, 10.665], [-7.826, 4.502, 10.65], [-9.393, 1.789, 10.659], [-4.697, 4.52, 10.644], [-6.262, 1.797, 10.646], [-0.001, 1.828, 10.66], [-1.567, 4.541, 10.648], [-3.132, 1.82, 10.645], [-9.395, 3.597, 10.66], [-10.961, 6.32, 10.665], [-6.265, 3.605, 10.646], [-7.83, 6.31, 10.648], [-3.134, 3.629, 10.646], [-4.7, 0.905, 10.644], [-12.528, 3.626, 10.659], [-0.004, 3.636, 10.658], [-1.57, 0.923, 10.65], [-10.956, 2.685, 12.4], [-12.537, 5.454, 12.4], [-7.818, 2.656, 12.391], [-9.384, 5.368, 12.398], [-4.698, 2.712, 12.375], [-6.254, 5.393, 12.378], [-0.013, 0.058, 12.398], [-1.579, 2.769, 12.391], [-3.142, 5.458, 12.378], [-10.934, 4.468, 14.081], [-12.535, 7.318, 14.202], [-7.777, 4.403, 14.107], [-9.343, 7.102, 14.133], [-4.696, 4.518, 14.113], [-6.233, 1.745, 14.113], [-14.104, 4.664, 14.168], [-1.606, 4.632, 14.118], [-3.158, 1.864, 14.11], [-9.389, 3.474, 14.169], [-10.957, 6.247, 14.202], [-6.238, 3.561, 14.11], [-7.79, 6.218, 14.118], [-3.163, 3.68, 14.113], [-4.7, 0.907, 14.113], [-12.559, 3.671, 14.081], [-0.054, 3.75, 14.133], [-1.619, 1.022, 14.107], [-17.281, 8.216, 15.747], [-15.776, 5.59, 15.762], [-14.345, 8.499, 15.869], [-20.305, 8.059, 15.748], [-18.793, 10.85, 15.743], [-24.544, 10.047, 16.191], [-23.238, 7.774, 15.873], [-21.81, 10.685, 15.762], [-27.136, 8.936, 16.188], [-25.839, 12.204, 16.212], [-16.711, 9.799, 18.224], [-15.313, 7.336, 18.268], [-13.918, 4.904, 18.364], [-19.485, 9.395, 18.198], [-18.099, 6.879, 18.197], [-23.666, 11.369, 18.365], [-22.271, 8.937, 18.269], [-20.873, 6.474, 18.224], [-26.577, 10.663, 18.414], [-25.103, 8.322, 18.415], [-17.382, 8.408, 20.617], [-15.973, 5.966, 20.617], [-14.563, 8.95, 20.617], [-20.202, 7.865, 20.617], [-18.792, 10.849, 20.617], [-24.43, 9.764, 20.617], [-23.021, 7.323, 20.617], [-21.611, 10.307, 20.617], [-27.249, 9.222, 20.617], [-25.84, 12.206, 20.617], [-16.678, 9.9, 22.947], [-15.268, 7.458, 22.947], [-13.859, 5.017, 22.947], [-19.497, 9.357, 22.947], [-18.087, 6.916, 22.947], [-23.726, 11.256, 22.947], [-22.316, 8.815, 22.947], [-20.906, 6.373, 22.947], [-26.545, 10.714, 22.947], [-25.135, 8.272, 22.947]]}, "work_of_adhesion_is_capped": "The calculated work to part is larger than the metal's own work of cohesion, so the work of adhesion is the latter. The work to part is the interface's, and a margin of under about 0.1 J/m² doesn't settle which would break first.", "notes_on_the_results": {"warnings": ["By PET-MAD's energies of known phases, these two would react, by 0.09 eV an atom. This is their contact before any new phase has grown."]}, "run_times": ["search of a film's placings with PET-MAD (121 atoms): 84 s on 16 vCPUs (AMD EPYC).", "r²SCAN+rVV10 relaxation of a slab, 5 runs (40 to 121 atoms): 39 to 309 s each on 16 vCPUs (AMD EPYC, Intel Xeon)."]}